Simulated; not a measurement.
{"formula": "Sr3Al8", "space_group": "Immm", "property": "Bader charges", "method": {"name": "r²SCAN, with Bader's analysis of the density", "program": "our DFT code", "known_error": "In our tests on over 100 crystals, our DFT code's and VASP's mean charges of an element differed by 0.01 e in the median, and by about 0.3 e at most, in perchlorates, where our DFT code's match a calculation with all the electrons."}, "notes": ["Sites are numbered by element in the order of the structure's list, and are given only where an element's atoms differ by 0.05 e or more.", "A Bader charge is not an oxidation state: in a salt it's usually smaller, and in an alloy it also counts how the atoms share the space.", "Our own script averages the atoms' charges, and gives any maximum of the density on a bond between two like atoms of a non-metal or metalloid to those atoms.", "Electrons between the atoms, as in an electride, count as an atom's unless the density has a maximum there."], "values": {"mean_charges_e": {"Sr": 1.33, "Al": -0.5}, "charges_of_unlike_sites_e": {"Al1": -0.22, "Al2": -0.6, "Al3": -0.55, "Al4": -0.63}, "mean_basin_volumes_Å3": {"Sr": 20.4, "Al": 26.7}}, "structure": {"cell": {"a": 4.46, "b": 4.542, "c": 27.086}, "sites": [["Sr", "2a", 0, 0, 0], ["Sr", "4j", 0.5, 0, 0.3509], ["Al", "4i", 0, 0, 0.2507], ["Al", "4i", 0, 0, 0.4512], ["Al", "4j", 0.5, 0, 0.0964], ["Al", "4j", 0.5, 0, 0.1938]], "relaxed_in": "r²SCAN", "starting_structure": "a calculated one from the Open Quantum Materials Database"}, "ground_state": {"method": "r²SCAN", "program": "our DFT code", "energy_above_hull_meV_per_atom": 19, "magnetic_order": "none"}, "run_times": {"this_property": ["Our DFT code, r²SCAN single point with Bader charges (11 atoms, 324 k-points): 32 s on 4 vCPUs (AMD EPYC)."]}}